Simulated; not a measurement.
{"formula": "Ba2ZnBiP", "space_group": "P2_1/m", "property": "band gap", "method": {"name": "HSE06, without phonons or spin–orbit coupling, but for the values that name the coupling", "program": "dft", "known_error": "In our tests on 56 compounds of Tl, Pb or Bi, HSE06 without spin–orbit coupling missed the measured gap by 0.5 eV on average, and was usually too wide."}, "notes": ["The change that spin–orbit coupling makes to the gap is from HSE06 made self-consistent with it.", "In our tests on 16 gaps under 4 eV, HSE06 with the coupling was 0.2 eV narrower than measured on average, and it can be 1 eV narrower in an ionic crystal."], "values": {"band_gap_eV": 0.82, "gap_type": "direct", "valence_top_at": "Γ", "conduction_bottom_at": "Γ", "least_direct_gap_eV": 0.82, "band_gap_with_spin_orbit_eV": 0.62, "gap_type_with_spin_orbit": "indirect", "least_direct_gap_with_spin_orbit_eV": 0.66}, "structure": {"cell": {"a": 7.794, "b": 4.65, "c": 9.96, "beta": 106.88}, "sites": [["Ba", "2e", 0.1984, 0.25, 0.3939], ["Ba", "2e", 0.2322, 0.25, 0.9691], ["Zn", "2e", 0.5236, 0.25, 0.7413], ["Bi", "2e", 0.6783, 0.25, 0.3029], ["P", "2e", 0.8261, 0.25, 0.8261]], "relaxed_in": "r²SCAN+rVV10", "starting_structure": "a calculated one from the Alexandria database"}, "ground_state": {"method": "r²SCAN+rVV10", "program": "dft", "energy_above_hull_meV_per_atom": 5, "band_gap_eV": 0.54, "band_gap_with_spin_orbit_eV": 0.39, "magnetic_order": "none"}, "notes_on_the_results": {"notes": ["The coupling changes the ground state's gap, and its direct gaps on average, by so little that the bands are taken not to be inverted by it."]}, "run_times": {"this_property": ["HSE06 single point with band energies, 3 runs (10 atoms, bands at 7 k-points): from 19 s (12 k-points) to 38 s (50 k-points) on 16 vCPUs (AMD EPYC), summing to 82 s.", "HSE06+SOC single point with band energies (10 atoms, 30 k-points, bands at 2 k-points): 89 s on 32 vCPUs (AMD EPYC).", "Together these used 69 vCPU-minutes."]}}